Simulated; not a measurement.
{"formula": "Mn3TeO8", "space_group": "Cmc2_1", "property": "refractive index and optical absorption", "method": {"name": "r²SCAN+U by independent particles, moved to HSE06's gap, without excitons, local fields, phonons or spin–orbit coupling", "program": "dft", "known_error": "We have no test on magnets, and in our tests on 54 other crystals with direct gaps over 1.2 eV, it missed the refractive index measured below the gap by 3% on average."}, "notes": ["In a magnet one shift for all transitions is crude, and those within an ion's own shell, which colour many such crystals, are missing. If p, d or f levels of Te form a band edge, spin–orbit coupling mixes them, which can brighten a weak or forbidden transition, though not one that parity forbids, and can shrink the spread between polarisations.", "The onsets share the error of HSE06's gap. In our tests on 44 magnetic insulators of 3d metals, HSE06 missed the measured gap, mostly an edge of absorption, by 0.7 eV on average, and was usually too wide.", "The remaining notes are on the crystal's structure and ground state.", "In our tests on oxides, the gap in r²SCAN with a U missed measured ones by 0.5 eV on average, and was about as often too wide as too narrow.", "r²SCAN+U can choose the wrong magnetic order, or give one to a crystal that really has none.", "With a U, an order of the d orbitals can distort a crystal far more than it really does."], "caution": "Some of these results are doubtful; see the notes after them.", "values": {"refractive_index_at_long_wavelengths": 2.21, "electronic_permittivity": 4.9, "refractive_index_at_589_nm": 2.34, "refractive_index_at_589_nm_by_polarisation": {"along a": 2.39, "along b": 2.37, "along c": 2.26}, "birefringence_at_long_wavelengths": 0.122, "birefringence_at_589_nm": 0.133, "abbe_number": null, "onset_of_direct_absorption_at_1_per_μm_eV": 2.74, "onset_above_band_gap_eV": 0.02, "onset_of_direct_absorption_at_10_per_μm_eV": 2.94, "direct_absorption_at_589_nm_per_μm": 0, "efficiency_of_an_ideal_solar_cell_0.5_μm_thick_by_direct_absorption_percent": 7.9}, "structure": {"cell": {"a": 5.747, "b": 10.486, "c": 9.171}, "sites": [["Mn", "4a", 0, 0.1738, 0], ["Mn", "8b", 0.2478, 0.4219, 0.0044], ["Te", "4a", 0, 0.3168, 0.7262], ["O", "4a", 0, 0.0084, 0.9158], ["O", "4a", 0, 0.1616, 0.6133], ["O", "4a", 0, 0.3336, 0.0969], ["O", "4a", 0, 0.4654, 0.8603], ["O", "8b", 0.2161, 0.2423, 0.8668], ["O", "8b", 0.2441, 0.3952, 0.6174]], "relaxed_in": "r²SCAN+U (U = 1.7 eV on Mn)", "starting_structure": "a calculated one from the Alexandria database"}, "ground_state": {"method": "r²SCAN+U", "program": "dft", "energy_above_hull_meV_per_atom": 67, "magnetic_order": "antiferromagnetic"}, "notes_on_the_results": {"notes": ["Every transition is moved up by 1.31 eV, which makes the least direct gap 2.72 eV, as in HSE06. That is also its band gap.", "The transition across r²SCAN+U's least direct gap is weak: its Kane energy 2|p|²/m is 0.07 eV, as a mean over polarisations (0.00 along a, 0.20 along b and 0.00 along c). The first transition at that point whose mean Kane energy is 1 eV or more lies 3.01 eV higher.", "Some polarisation reaches 1 per μm at 2.72 eV, and at 2.88 eV all of them do, a spread of 0.16 eV. By axis, it is first reached at 2.88 eV along a, 2.72 eV along b and 2.77 eV along c.", "Up to 10 eV, the mean ε₂, smoothed by 0.1 eV, has peaks of 1.6 at 3.1 eV, 4.3 at 4.4 eV and 5.0 at 6.6 eV.", "The mean index rises by 0.1421 from 656 to 486 nm, for an Abbe number of 9.4, which doesn't count, since the crystal absorbs at or near those wavelengths.", "Sunlight (AM1.5G) offers 3.8 mA/cm² above the band gap of 2.72 eV, of which a film 500 nm thick on a mirror, with no reflection at its front, absorbs 3.6. With only the radiative loss of a perfect absorber with that gap, a film's efficiency would be 7.9%.", "The order of its spins splits polarisations that the given structure makes alike, so the spread of the onsets is unsure, and the birefringence may owe something to that order.", "The remaining notes are on the crystal's structure and ground state.", "The crystal's relaxation began in space group P6_3mc with 24 atoms in the primitive cell, and didn't keep that symmetry.", "Another structure of this formula, one from OQMD in space group P1, lies 38 meV per atom below the crystal."]}, "run_times": {"this_property": ["HSE06 single point with band energies (48 atoms, 18 k-points, bands at 7 k-points, spin-polarised): 95 s on 32 vCPUs (AMD EPYC).", "r²SCAN+U single point with independent-particle optics (48 atoms, 64 k-points, 32-point k-mesh for the optics, 405 bands, k·p interpolation between the k-points, spin-polarised): 4.8 min on 16 vCPUs (Intel Xeon).", "r²SCAN+U single point with independent-particle optics (48 atoms, 64 k-points, 1 k-point for the optics, 119 empty bands, spin-polarised): 6.3 min on 16 vCPUs (AMD EPYC).", "Together these used 3.8 vCPU-hours."]}}